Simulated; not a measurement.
{"formula": "C3H8CoN2O6", "space_group": "P2_12_12_1", "property": "relaxed structure and formation energy", "method": {"name": "r²SCAN+U+rVV10 (U = 2.3 eV on Co)", "program": "dft", "known_error": "On molecular and organic crystals with hydrogen in our tests, none with a Hubbard U, it put 14 formation energies 0.1 eV per atom below their measured enthalpies, and made volumes 5% too small, on average. Its competing phases and elements may have used any of our builds. Put on one zero, their energies agreed within 0.13 meV per atom in nine of ten, but about one magnetic run in fifty ended in another state."}, "notes": ["The hull is built from a list of measured and predicted phases of these elements, in the same method. Most of those were relaxed by a learned potential and then loosely by DFT, which in a few left the potential's cell as it was.", "The energies of the metals with a U, and of O₂, F₂ and Cl₂, each have a shift that is fitted to measured formation enthalpies.", "The formation energy leaves out zero-point energy, which matters with so much hydrogen, and in our tests those of compounds rich in N–H bonds lay 0.06 to 0.19 eV per atom below their measured enthalpies.", "An organic compound can lie far above the hull and still keep, since its bonds change only over high barriers.", "The groups are judged by their atoms' distances, and leave out bonds to metals.", "A label such as N1 counts that element's sites, in the structure's order.", "The formation energy is relative to N₂ molecules, H₂ molecules, Co's fitted energy, graphite and O₂'s fitted energy.", "Our list of phases has no other structure of this formula, so none was compared.", "In our tests on oxides, the gap in r²SCAN with a U missed measured ones by 0.5 eV on average, and was about as often too wide as too narrow.", "r²SCAN+U+rVV10 can choose the wrong magnetic order, or give one to a crystal that really has none."], "caution": "Some of these results are doubtful; see the notes after them.", "structure": {"cell": {"a": 7.223, "b": 7.933, "c": 13.816}, "sites": [["N", "4a", 0.1877, 0.2129, 0.4609], ["N", "4a", 0.2313, 0.6843, 0.0363], ["H", "4a", 0.0081, 0.9901, 0.7827], ["H", "4a", -0.0012, 0.3295, 0.0089], ["H", "4a", 0.0222, 0.9203, 0.1932], ["H", "4a", 0.087, 0.689, 0.0388], ["H", "4a", 0.2461, 0.0957, 0.4639], ["H", "4a", 0.2333, 0.2651, 0.3978], ["H", "4a", 0.2134, 0.2799, 0.6025], ["H", "4a", 0.226, 0.4379, 0.5205], ["Co", "4a", 0.2384, 0.2835, 0.836], ["C", "4a", 0.0002, 0.9791, 0.265], ["C", "4a", 0.0098, 0.0596, 0.7138], ["C", "4a", 0.0126, 0.6936, 0.5057], ["O", "4a", 0.0755, 0.4989, 0.8572], ["O", "4a", 0.0835, 0.1303, 0.9281], ["O", "4a", 0.0892, 0.9228, 0.3358], ["O", "4a", 0.0975, 0.1971, 0.7114], ["O", "4a", 0.1123, 0.5989, 0.2287], ["O", "4a", 0.123, 0.6089, 0.4542]], "relaxed_in": "r²SCAN+U+rVV10 (U = 2.3 eV on Co)", "before_relaxation": {"source": "a measured one from the Crystallography Open Database", "space_group": "P2_12_12_1", "cell": {"a": 7.336, "b": 7.934, "c": 13.87}, "sites": [["N", "4a", 0.1821, 0.2116, 0.4664], ["N", "4a", 0.2334, 0.6802, 0.0363], ["H", "4a", 0.0006, 0.9983, 0.7734], ["H", "4a", 0.0097, 0.3056, 0.009], ["H", "4a", 0.0212, 0.9406, 0.2068], ["H", "4a", 0.1129, 0.6916, 0.033], ["H", "4a", 0.217, 0.1066, 0.4778], ["H", "4a", 0.226, 0.243, 0.4082], ["H", "4a", 0.2286, 0.2916, 0.5951], ["H", "4a", 0.2364, 0.4263, 0.5242], ["Co", "4a", 0.2411, 0.2769, 0.8355], ["C", "4a", 0.0013, 0.9889, 0.267], ["C", "4a", 0.0067, 0.0548, 0.7148], ["C", "4a", 0.0073, 0.6917, 0.5041], ["O", "4a", 0.0771, 0.4916, 0.8537], ["O", "4a", 0.0815, 0.1306, 0.9285], ["O", "4a", 0.0867, 0.9293, 0.3361], ["O", "4a", 0.0986, 0.1872, 0.7126], ["O", "4a", 0.1083, 0.6072, 0.2287], ["O", "4a", 0.1178, 0.6133, 0.4523]]}}, "values": {"formation_energy_eV_per_atom": -0.777, "energy_above_hull_meV_per_atom": 172, "band_gap_eV": 3.75, "gap_is_direct": true, "least_direct_gap_eV": 3.75, "density_g_per_cm3": 1.9, "volume_Å3_per_atom": 9.9, "magnetic_order": "antiferromagnetic", "kind_of_order_is_decided_in_this_method": true, "net_moment_μB_per_formula_unit": 0.0, "covalent_groups_of_non_metals_per_formula_unit": {"N2H5": 1, "CHO2": 3}, "dimensions_of_bonding": 3, "is_polar": false, "nearest_neighbours_Å": {"N–H": 1.02, "H–C": 1.1, "C–O": 1.25, "Co–O": 2.06}, "neighbours": {"N1": "2 H at 1.02 Å (106° apart) and 1 N at 1.45 Å", "N2": "3 H at 1.04 Å and 1 N at 1.45 Å", "H1, H2 and H3": "1 C at 1.10 to 1.11 Å", "H4": "1 N at 1.04 Å, facing 1 N at 1.99 Å (N–H···N 176°)", "H5": "1 N at 1.02 Å, facing 1 O at 2.23 Å (N–H···O 162°)", "H6": "1 N at 1.02 Å, facing 1 O at 2.39 Å (N–H···O 135°)", "H7 and H8": "1 N at 1.04 Å, facing 1 O at 1.80 to 1.84 Å (N–H···O 159 to 173°)", "Co": "6 O at 2.06 to 2.11 Å [CoO₆ octahedron, angles 79 to 97°]", "C1, C2 and C3": "1 H at 1.10 to 1.11 Å and 2 O at 1.25 to 1.26 Å (O–C–O 123 to 124°)", "O1, O2, O3, O4, O5 and O6": "1 C at 1.25 to 1.26 Å and 1 Co at 2.06 to 2.11 Å (C–O–Co 119 to 129°)"}, "lowest_mixture_of_other_formulas": [{"formula": "(NH4)2CO3·H2O", "space_group": "Pnma", "share_of_atoms": 0.425, "formation_energy_eV_per_atom": -0.868, "structure_is_from": "OQMD"}, {"formula": "NH4CH2O2N", "space_group": "Ibam", "share_of_atoms": 0.275, "formation_energy_eV_per_atom": -0.74, "structure_is_from": "the Materials Project"}, {"formula": "CoCO3", "space_group": "R-3c", "share_of_atoms": 0.25, "formation_energy_eV_per_atom": -1.506, "structure_is_from": "the Materials Project"}, {"formula": "C", "share_of_atoms": 0.05}], "energy_above_that_mixture_meV_per_atom": 172}, "measured": ["Measured at 290 K: a = 7.336 Å, b = 7.934 Å and c = 13.870 Å (Chen et al., Inorganic Chemistry Frontiers, 2013; COD 4350732). The relaxed volume is 1.9% smaller. In the measured cell, the relaxed fractional coordinates put every atom but H within 0.09 Å of its measured place, and every H within 0.30 Å. A measured place of H is often rough, above all where it was found with X-rays, which hardly see H and put it too near the atom that it is bonded to.", "Measured: volume 10.03 Å³/atom (110 K, diffraction).", "Measured: volume 10.09 Å³/atom (290 K, diffraction)."], "notes_on_the_results": {"notes": ["DFT reaches this structure both by itself and after a learned potential has taken the relaxation's first steps. No distortion of lower symmetry was looked for, except any that an order of spins or orbitals brings, so the crystal may be unstable against one.", "The relaxed crystal is itself among the listed phases, one from the Materials Project, and the Materials Project or the COD lists a sample in its space group.", "Occupations of the d shells' natural orbitals, out of 1 for each spin, with U = 2.3 eV on Co: Co, majority 1.00 × 5 and minority 0.99 × 2, 0.12, 0.11, 0.03.", "The electrons with a U may settle in several states, and this is the lowest that a search found in this cell.", "The band gap is direct, at the zone-boundary point k = (0.5, 0, 0). The valence bands are as high at a point near k = (0.17, 0.33, 0), to within 0.01 eV. Here k is in the reciprocal axes of the conventional cell."]}, "run_times": {"relaxation_and_ground_state": ["The learned potential PET-OMat, first guess at the structure, which DFT may not use (80 atoms): 36 s on 4 vCPUs (AMD EPYC).", "r²SCAN+U+rVV10 single point, 19 runs: from 15 s (80 atoms, 8 k-points, spin-polarised, light settings) to 64 s (160 atoms, 8 k-points, spin-polarised, light settings) on 16 vCPUs (AMD EPYC), summing to 11 min.", "r²SCAN+U+rVV10 search for the lowest filling of the orbitals, 3 runs (80 atoms, 4 k-points, spin-polarised, light settings): 47 s to 4.2 min each on 16 vCPUs (AMD EPYC), summing to 8.0 min.", "r²SCAN+U+rVV10 relaxation, 4 runs (80 atoms, spin-polarised): from 49 s (8 k-points, 9 steps) to 1.8 min (18 k-points, 10 steps) on 16 vCPUs (AMD EPYC), summing to 5.3 min.", "r²SCAN+U+rVV10 single point with band energies, 2 runs (80 atoms, 48 k-points, spin-polarised): 1.9 min (bands at 48 k-points) and 2.2 min (bands at 44 k-points) on 16 vCPUs (AMD EPYC).", "Together these used 7.5 vCPU-hours."]}}